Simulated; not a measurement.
{"material": "amorphous Si₆₀H₃₁C₉ at 2.313 g/cm³", "family": "covalent amorphous films", "design": {"base": "Si", "second": "H", "second_percent": 31, "third": "C", "third_percent": 9, "fourth": null, "fourth_percent": 0, "packing": 105}, "nominal_atomic_percent": {"C": 9.0, "H": 31.0, "Si": 60.0}, "method": "One cell of this glass, which learned potentials quenched from the melt and DFT then relaxed. One cell's values scatter about the glass's. Springs hindered gas molecules from forming while it was hot, and where there is Si they also hinder any O from bonding to C or H. The density is an input. So fast a quench leaves far more dangling bonds than a real film has, and the composition may really crystallise or unmix. VASP then calculated the cells in r²SCAN+rVV10 at one k-point, without spin. A cell counts as relaxed if no force is over 0.15 eV/Å. A learned potential proposes how the ions follow a strain or a field, and directions in which it slides are pinned. That can leave one cell's modulus a fifth too high. The moduli are Voigt's averages, an upper bound. Neighbours are counted within 0.4 Å of the sum of their covalent radii but not across four-membered rings, and their means are over the atoms other than hydrogen. The mean bond length averages each kind of bond's median, and leaves out bonds to hydrogen. The formation energy is from the elements' crystals and molecules, whose runs had their own cutoff and k-meshes, with no correction. The electrons' responses are plain r²SCAN's. The spectrum is of independent electrons on a finer mesh, with the empty bands raised by HSE06's shift. The index is at 633 nm, from ε∞ in a finite field, with that spectrum's dispersion. A defect's absorption can pull a cell's index below √ε∞.", "check_against_measurements": {"summary": "Against measurements on deposited films, at their measured densities, this method's mean error, and its root-mean-square error in a change, were: Young's modulus 15% high and 31% (9 cases, and 4 with no value); index 31% high and 76% (10 cases, and 7 with no value); dielectric constant κ 4% low and 23% (13 cases, and 1 with no value). Over amorphous materials of all sorts, they were 1% high and 2% for 50 bond lengths, and 1% high and 13% for 53 coordination numbers. The index did no better than predicting no change. No formation energy or thermal conductivity was compared.", "properties": {"Young's modulus": {"bar": "missed, with an error in a change of 31%, against a bar of 22% and 143% for predicting no change", "least_change_taken_as_resolved": "37%"}, "dielectric constant κ": {"bar": "missed, with an error in a change of 23%, against a bar of 15% and 40% for predicting no change", "least_change_taken_as_resolved": "27%"}, "mean bond length": {"bar": "missed, with an error in a change of 2.7% among films, against a bar of 2% and 22% for predicting no change", "least_change_taken_as_resolved": "4%"}, "mean coordination number": {"bar": "missed, with an error in a change of 13% (15% among films), against a bar of 10% and 69% for predicting no change", "least_change_taken_as_resolved": "17%"}}, "failed": {"refractive index": "an error in a change of 76%, against a bar of 3.5% and 18% for predicting no change"}}, "caution": "Some of these results are doubtful; see the notes after them.", "atoms_in_the_cell": {"C": 12, "H": 40, "Si": 77}, "density_g_per_cm3": 2.313, "youngs_modulus_gpa": 105.659, "mean_coordination": 4.022, "mean_bond_length_angstrom": 2.245, "formation_energy_ev_per_atom": 0.182, "pressure_gpa": 6.047, "bulk_modulus_gpa": 78.568, "shear_modulus_gpa": 41.407, "hse06_gap_between_levels_at_gamma_ev": 0.183, "failures": ["It gave no response to a field. Its ε∞ was very uneven or far too large, as a level in the gap can make it, and is left out."], "structure_from_the_learned_potential": {"cubic_cell_side_angstrom": 11.899, "positions_angstrom": {"C": [[7.655, 8.565, 8.147], [11.137, 0.998, 3.321], [8.957, 11.49, 3.212], [8.283, 11.544, 0.251], [9.45, 1.42, 7.107], [10.367, 8.197, 7.124], [8.892, 10.641, 6.081], [8.249, 2.349, 1.677], [9.78, 0.649, 3.993], [6.637, 9.618, 4.917], [11.107, 1.383, 1.824], [9.386, 10.648, 9.025]], "H": [[11.322, 10.485, 4.398], [11.429, 11.89, 6.064], [9.009, 8.85, 3.89], [6.422, 10.014, 10.877], [10.764, 0.488, 1.284], [6.831, 9.227, 8.4], [6.854, 11.584, 8.183], [8.081, 10.475, 0.32], [0.136, 10.218, 8.936], [7.96, 7.512, 5.623], [6.922, 9.196, 5.884], [11.56, 0.402, 8.393], [10.259, 11.284, 8.984], [0.293, 9.823, 6.205], [9.038, 7.617, 1.118], [10.206, 7.291, 7.707], [9.665, 10.913, 2.6], [9.187, 4.485, 9.0], [5.155, 10.382, 7.049], [7.557, 9.058, 2.037], [7.982, 11.173, 6.4], [9.196, 1.473, 9.947], [10.304, 1.981, 7.487], [9.128, 0.803, 7.94], [8.512, 11.296, 9.07], [9.406, 10.142, 9.986], [10.811, 10.298, 0.96], [7.671, 0.05, 11.345], [3.351, 9.986, 8.812], [9.18, 1.571, 4.053], [6.532, 0.243, 5.617], [11.404, 8.482, 7.241], [6.155, 10.539, 5.225], [11.026, 8.358, 4.229], [10.033, 8.623, 11.892], [7.266, 7.828, 7.45], [5.15, 7.03, 7.348], [9.327, 11.643, 11.85], [11.796, 11.285, 10.858], [10.239, 7.931, 6.074]], "Si": [[1.5, 7.478, 8.786], [2.059, 3.578, 0.146], [2.717, 4.661, 8.015], [7.828, 6.094, 5.259], [0.257, 9.061, 9.853], [6.84, 2.932, 4.962], [11.375, 4.423, 7.268], [8.358, 10.073, 4.381], [4.579, 7.633, 10.313], [1.822, 4.881, 2.1], [2.286, 1.41, 9.539], [7.341, 5.144, 11.523], [1.497, 3.635, 9.74], [5.426, 11.186, 8.263], [2.064, 7.956, 3.608], [11.123, 4.039, 9.529], [3.682, 1.178, 5.819], [5.126, 9.898, 10.142], [6.09, 4.769, 8.143], [5.746, 0.23, 2.487], [0.968, 0.61, 7.73], [0.964, 1.551, 1.057], [5.197, 8.561, 4.527], [6.58, 7.366, 11.401], [7.437, 5.662, 3.013], [11.293, 5.858, 10.965], [5.904, 4.911, 5.803], [2.853, 9.049, 7.766], [8.108, 2.657, 6.849], [0.162, 9.851, 1.625], [9.964, 2.635, 0.979], [0.284, 11.313, 3.497], [6.862, 3.113, 0.668], [2.588, 6.53, 5.353], [5.824, 2.175, 10.705], [10.356, 2.127, 10.607], [2.888, 7.492, 11.892], [1.63, 9.454, 11.727], [10.26, 4.172, 4.135], [4.26, 1.256, 8.063], [10.568, 4.891, 1.016], [3.847, 1.144, 11.339], [4.684, 10.236, 1.673], [7.93, 0.47, 1.885], [9.982, 0.191, 5.825], [4.374, 1.828, 1.609], [4.225, 7.765, 6.446], [3.569, 10.762, 11.617], [5.027, 4.053, 1.805], [2.368, 11.492, 4.603], [3.276, 6.674, 2.104], [5.45, 6.888, 2.922], [4.359, 4.027, 11.366], [3.471, 9.754, 3.569], [11.628, 5.659, 2.863], [0.705, 2.561, 6.435], [0.39, 0.788, 10.852], [1.099, 6.048, 7.052], [1.681, 6.003, 10.619], [4.358, 5.493, 9.45], [8.212, 3.474, 3.187], [9.333, 4.607, 6.229], [6.245, 2.506, 8.408], [8.174, 7.61, 9.675], [9.137, 9.524, 7.548], [7.996, 5.339, 9.314], [2.01, 3.236, 3.69], [6.275, 8.533, 1.486], [11.802, 2.481, 4.267], [3.976, 4.849, 4.424], [10.288, 7.937, 10.607], [2.505, 1.209, 2.753], [2.921, 3.326, 5.987], [5.669, 1.002, 4.682], [1.526, 10.53, 6.59], [11.757, 7.973, 3.007], [8.703, 6.18, 1.198]]}}, "structure_relaxed_by_dft": {"cubic_cell_side_angstrom": 11.899, "positions_angstrom": {"C": [[7.616, 8.642, 8.141], [11.223, 1.046, 3.323], [9.023, 11.535, 3.21], [8.325, 11.535, 0.235], [9.503, 1.407, 7.119], [10.311, 8.155, 7.13], [8.959, 10.653, 6.055], [8.263, 2.344, 1.642], [9.854, 0.703, 3.998], [6.701, 9.627, 4.907], [11.164, 1.424, 1.813], [9.346, 10.674, 9.032]], "H": [[11.3, 10.49, 4.369], [11.492, 11.853, 6.067], [9.089, 8.857, 3.855], [6.414, 10.001, 10.86], [10.85, 0.506, 1.279], [6.854, 9.359, 8.449], [6.828, 11.543, 8.15], [8.181, 10.454, 0.322], [0.055, 10.207, 8.991], [7.792, 7.47, 5.676], [6.997, 9.238, 5.887], [11.569, 0.311, 8.427], [10.223, 11.315, 9.046], [0.273, 9.719, 6.255], [9.112, 7.594, 1.118], [10.13, 7.269, 7.748], [9.733, 10.959, 2.595], [9.152, 4.572, 8.8], [5.13, 10.316, 7.028], [7.601, 9.077, 1.99], [8.044, 11.211, 6.345], [9.115, 1.509, 9.983], [10.332, 1.99, 7.527], [9.173, 0.776, 7.942], [8.458, 11.315, 9.041], [9.314, 10.153, 9.99], [10.801, 10.319, 0.976], [7.669, 11.898, 11.338], [3.3, 10.039, 8.862], [9.253, 1.625, 4.055], [6.352, 0.181, 5.63], [11.366, 8.399, 7.197], [6.234, 10.572, 5.182], [11.08, 8.376, 4.319], [9.901, 8.762, 11.885], [7.145, 7.936, 7.456], [5.131, 6.946, 7.337], [9.359, 11.691, 11.806], [11.88, 11.357, 10.836], [10.117, 7.868, 6.089]], "Si": [[1.489, 7.44, 8.872], [2.007, 3.704, 0.152], [2.657, 4.736, 8.242], [7.752, 6.067, 5.24], [0.197, 9.035, 9.873], [6.879, 2.835, 4.912], [11.328, 4.453, 7.302], [8.424, 10.082, 4.356], [4.537, 7.61, 10.327], [1.839, 4.934, 2.136], [2.329, 1.453, 9.467], [7.469, 5.144, 11.453], [1.37, 3.629, 9.804], [5.397, 11.139, 8.235], [2.086, 7.966, 3.615], [11.019, 4.126, 9.555], [3.595, 1.241, 5.715], [5.112, 9.859, 10.122], [6.044, 4.722, 8.088], [5.754, 0.23, 2.425], [0.981, 0.507, 7.754], [0.98, 1.639, 0.992], [5.245, 8.569, 4.565], [6.55, 7.305, 11.383], [7.449, 5.661, 2.982], [11.172, 5.911, 11.041], [5.852, 4.771, 5.725], [2.871, 8.999, 7.871], [8.142, 2.616, 6.805], [0.149, 9.865, 1.654], [9.988, 2.639, 0.986], [0.315, 11.319, 3.52], [6.914, 3.125, 0.57], [2.527, 6.606, 5.42], [5.885, 2.177, 10.602], [10.292, 2.184, 10.591], [2.896, 7.49, 0.052], [1.588, 9.438, 11.75], [10.308, 4.146, 4.119], [4.292, 1.237, 7.947], [10.604, 4.878, 1.095], [3.942, 1.05, 11.183], [4.688, 10.208, 1.663], [7.967, 0.469, 1.871], [10.054, 0.202, 5.822], [4.431, 1.819, 1.454], [4.243, 7.791, 6.494], [3.551, 10.707, 11.599], [5.082, 4.009, 1.698], [2.365, 11.448, 4.638], [3.339, 6.676, 2.149], [5.509, 6.938, 2.93], [4.309, 3.918, 11.358], [3.509, 9.751, 3.601], [11.674, 5.69, 2.924], [0.665, 2.563, 6.522], [0.379, 0.891, 10.782], [1.067, 6.065, 7.116], [1.562, 6.019, 10.779], [4.42, 5.45, 9.521], [8.22, 3.478, 3.143], [9.313, 4.614, 6.206], [6.298, 2.462, 8.332], [8.121, 7.632, 9.637], [9.139, 9.546, 7.542], [7.965, 5.38, 9.209], [2.235, 3.176, 3.522], [6.319, 8.536, 1.45], [0.078, 2.536, 4.265], [3.668, 4.701, 4.745], [10.195, 7.999, 10.65], [2.575, 1.112, 2.571], [2.853, 3.309, 6.398], [5.601, 0.984, 4.628], [1.53, 10.418, 6.599], [11.762, 8.008, 3.061], [8.751, 6.167, 1.2]]}}, "notes_on_the_results": {"known_limit": "A later test found that the cells of amorphous Si₆₀H₃₁C₉ at 2.313 g/cm³ (a packing of 105) have partly unmixed. On average, Si is 94% of the atoms in a cell's richer half and 39% in the other, where a random mix would give about 67% and 53%. The means over the cells may therefore depend on their size, and needn't be a uniform film's. "}, "run_times": ["melt and quenches on learned NEPs in LAMMPS, and an anneal on PET-MAD-S 1.6, 6 runs (128 to 130 atoms): 6,577 to 6,956 s each on 4 vCPUs (AMD EPYC).", "r²SCAN+rVV10 relaxation in VASP, 6 runs (128 to 130 atoms): 428 to 1,725 s each on 16 vCPUs (AMD EPYC, Intel Xeon).", "r²SCAN response to a field in VASP, 2 runs (129 to 130 atoms): 2,875 to 3,075 s each on 16 vCPUs (AMD EPYC).", "r²SCAN+rVV10 force constants in VASP, 2 runs (129 to 130 atoms): 838 to 1,275 s each on 16 vCPUs (AMD EPYC).", "r²SCAN+rVV10 elastic constants in VASP, 6 runs (128 to 130 atoms): 1,394 to 1,914 s each on 16 vCPUs (AMD EPYC, Intel Xeon).", "HSE06 levels in VASP, 4 runs (128 to 130 atoms): 100 to 210 s each on 16 vCPUs (AMD EPYC, Intel Xeon).", "r²SCAN optical spectrum in VASP, 4 runs (128 to 130 atoms): 522 to 1,181 s each on 16 vCPUs (AMD EPYC, Intel Xeon).", "r²SCAN response to a field in VASP, with no result, 2 runs: 70 to 91 s each on 16 vCPUs (AMD EPYC, Intel Xeon)."]}